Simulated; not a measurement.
{"formula": "K3Tl2InO6", "space_group": "C2/m", "property": "refractive index and optical absorption", "method": {"name": "r²SCAN by independent particles, moved to HSE06's gap, without excitons, local fields, phonons or spin–orbit coupling", "program": "dft", "known_error": "In our tests on 54 crystals with direct gaps over 1.2 eV, it missed the refractive index measured below the gap by 3% on average, while Abbe numbers were about a quarter too high, and absorption near the edge was often only half the measured."}, "notes": ["If p, d or f levels of Tl form a band edge, spin–orbit coupling mixes them, which can brighten a weak or forbidden transition, though not one that parity forbids, and can shrink the spread between polarisations.", "The onsets share the error of HSE06's gap. In our tests on 31 oxides and halides of Zn, Cd, Ga, In, Ge, Sn or Sb, HSE06's gap was nearly always narrower than the measured one, by 0.55 eV on average.", "The remaining notes are on the crystal's structure and ground state.", "The gap of an oxide of Zn, Cd, In or tetravalent Sn in r²SCAN is often half the real one."], "structure": {"cell": {"a": 5.893, "b": 10.206, "c": 6.412, "beta": 107.85}, "sites": [["K", "2a", 0, 0, 0], ["K", "4g", 0, 0.3314, 0], ["Tl", "4h", 0, 0.1665, 0.5], ["In", "2d", 0, 0.5, 0.5], ["O", "4i", 0.2431, 0, 0.6928], ["O", "8j", 0.2248, 0.3394, 0.6923]], "relaxed_in": "r²SCAN", "starting_structure": "a calculated one from the Alexandria database"}, "values": {"refractive_index_at_long_wavelengths": 2.03, "electronic_permittivity": 4.12, "refractive_index_at_589_nm": 2.12, "refractive_index_at_589_nm_by_polarisation": {"perpendicular to the ab plane": 2.02, "along b": 2.17, "along a": 2.17}, "birefringence_at_long_wavelengths": 0.125, "birefringence_at_589_nm": 0.145, "abbe_number": null, "onset_of_direct_absorption_at_1_per_μm_eV": 3.02, "onset_above_band_gap_eV": 0.59, "onset_of_direct_absorption_at_10_per_μm_eV": 3.56, "direct_absorption_at_589_nm_per_μm": 0, "efficiency_of_an_ideal_solar_cell_0.5_μm_thick_by_direct_absorption_percent": 5.3}, "ground_state": {"method": "r²SCAN", "program": "dft", "energy_above_hull_meV_per_atom": 2, "magnetic_order": "none"}, "notes_on_the_results": {"notes": ["Every transition is moved up by 0.82 eV, which makes the least direct gap 2.55 eV, as in HSE06. The band gap in HSE06 is 2.43 eV, and without phonons nothing is absorbed between the two.", "The transition across r²SCAN's least direct gap, at Γ, is forbidden or nearly so: its Kane energy 2|p|²/m is under 0.01 eV. The first transition at that point whose mean Kane energy is 1 eV or more lies 0.50 eV higher.", "Direct absorption that is under 1 per μm, but can still matter in a thick piece, begins at the least direct gap of 2.55 eV.", "Some polarisation reaches 1 per μm at 2.91 eV, and at 3.04 eV all of them do, a spread of 0.13 eV. The first polarisation lies along a and the last nearly perpendicular to the ab plane, 88° apart.", "Up to 10 eV, the mean ε₂, smoothed by 0.1 eV, has peaks of 3.1 at 4.9 eV, 3.7 at 7.2 eV and 3.9 at 8.6 eV.", "The mean index rises by 0.0882 from 656 to 486 nm, for an Abbe number of 12.7, which doesn't count, since the crystal absorbs at or near those wavelengths.", "Sunlight (AM1.5G) offers 7.1 mA/cm² above the band gap of 2.43 eV, of which a film 500 nm thick on a mirror, with no reflection at its front, absorbs 2.7 by direct transitions. With only the radiative loss of a perfect absorber with that gap, a film's efficiency would be 5.3%."]}, "run_times": {"this_property": ["HSE06 single point with band energies (12 atoms, 63 k-points, bands at 6 k-points): 32 s on 16 vCPUs (Intel Xeon).", "r²SCAN single point with independent-particle optics (12 atoms, 100 k-points, 90 bands, k·p interpolation between the k-points): 66 s on 4 vCPUs (Intel Xeon).", "r²SCAN single point with independent-particle optics (12 atoms, 100 k-points, 1 k-point for the optics, 19 empty bands): 24 s on 4 vCPUs (Intel Xeon).", "Together these used 15 vCPU-minutes."]}}